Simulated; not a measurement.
{"formula": "VSi2", "space_group": "P6_422", "property": "dilute substitutional solute", "of": {"solute": "Sb"}, "method": {"name": "r²SCAN supercell, relaxed in a fixed cell and corrected for its strain", "program": "dft", "known_error": "In pure non-magnetic metals, plain r²SCAN missed 22 measured heats of solution by 0.13 eV on average and up to 0.5, 32 changes of volume by 0.6 Å³ and up to 3.8, with transition metals' the worst, and 18 bindings with a vacancy by 0.07 eV and up to 0.2, and all three heats at saturation were 0.3 to 0.7 eV too high; no compound was checked; no magnet was checked in this functional."}, "notes": ["One atom of Sb took the place of one of Si or V in a ferromagnetic supercell of 72 atoms that repeats every 10.1 Å, and the atoms were relaxed in the fixed cell. Each of two unlike sites was calculated.", "No site between the atoms was calculated. Each relaxation kept its starting symmetry, so a lower form with less would have been missed. Zero-point motion and the entropy of vibrations are left out."], "caution": "Some of these results are doubtful; see the notes after them.", "values": {"replaces": "Si", "heat_of_solution_from_its_element_eV": 1.91, "chemical_potential_of_the_replaced_atom_for_that_heat_from_its_element_eV": -0.29, "heat_of_solution_at_saturation_eV": 1.91, "change_of_volume_Å3_per_solute_atom": 10.1}, "structure": {"cell": {"a": 4.53, "c": 6.325}, "sites": [["V", "3c", 0.5, 0, 0], ["Si", "6i", 0.1626, 0.3252, 0]], "relaxed_in": "r²SCAN", "starting_structure": "a measured one from the Crystallography Open Database"}, "ground_state": {"method": "r²SCAN", "program": "dft", "energy_above_hull_meV_per_atom": 0, "magnetic_order": "ferromagnetic", "kind_of_order_is_decided_in_this_method": false}, "notes_on_the_results": {"notes": ["Its heat of solution on Si is 1.91 eV, counted from rhombohedral Sb (space group R-3m). That is for the growth of the host that favours the solute most, with a chemical potential, counted from the element at 0 K, of −0.29 eV for Si, in equilibrium with solid V₆Si₅ from the Materials Project. It would be 5.37 eV on V, in the growth that favours each. So those differences aren't site preferences. In a growth in which the host is poorest in Si, the Sb prefers the site of Si to that of V by 4.05 eV. In a growth in which the host is poorest in V, the Sb prefers the site of Si to that of V by 3.17 eV. None of the compounds of Sb that were calculated would form first in that growth, so the heat at saturation is the same. The higher that is, the less dissolves.", "Relaxing moves the nearest atoms: 5 Si by 0.12 Å outwards on average; 5 V by 0.06 Å outwards on average. By the cell's stress and the host's bulk modulus, each atom of Sb would swell the crystal by 10.1 Å³, or 81% of a mean atom's volume. For the fixed cell's strain, 0.04 eV has been taken off its energy there. For so large a misfit, larger cells changed the heats by up to 0.2 eV in our tests. The Sb has next to no moment.", "The remaining notes are on the crystal's structure and ground state.", "The magnetic order is undecided, since the lowest states are too close to rank with confidence. DFT often gives a metal weak moments that the real one lacks, so this one's may not be real."]}, "run_times": {"this_property": ["Choice of a supercell: 2 s on 16 vCPUs (AMD EPYC).", "r²SCAN single point, 8 runs: from 62 s (9 atoms, 1,536 k-points, spin-polarised) to 11 min (72 atoms, 192 k-points, spin-polarised) on 16 vCPUs (AMD EPYC), summing to 25 min.", "r²SCAN relaxation in a fixed cell, 8 runs (72 atoms, 3×3×3 k-mesh, spin-polarised): from 3.0 min to 9.5 min (both of those: 5 steps) on 16 vCPUs (AMD EPYC), summing to 37 min.", "Together these used 16 vCPU-hours.", "Its runs, timed or not, include those on the perfect crystal, but not any shared ones behind its elements' energies and its competing phases."]}}